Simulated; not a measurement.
{"formula": "Mn5O8", "space_group": "C2/m", "property": "magnetic ground state among collinear orders", "method": {"name": "r²SCAN+U (U = 1.7 eV on Mn)", "program": "dft", "known_error": "On oxides and halides with a U in our tests, it told rightly whether a magnet has a net moment or is an antiferromagnet in 158 of 184, missed measured ordered moments by 0.3 μB on average, and gave an order to 10 of 11 that really have none."}, "notes": ["The moments are spins alone, and a site's is that within a sphere whose radius is about 0.4 of its atom's shortest bond.", "A label such as Mn1 counts that element's sites, in the structure's order.", "In our tests on oxides, the gap in r²SCAN with a U missed measured ones by 0.5 eV on average, and was about as often too wide as too narrow."], "caution": "Some of these results are doubtful; see the notes after them.", "structure": {"cell": {"a": 10.357, "b": 5.731, "c": 4.876, "beta": 109.27}, "sites": [["Mn", "2a", 0, 0, 0], ["Mn", "4h", 0, 0.2595, 0.5], ["Mn", "4i", 0.2809, 0, 0.8439], ["O", "4i", 0.1026, 0, 0.4072], ["O", "4i", 0.3944, 0, 0.5644], ["O", "8j", 0.1097, 0.2252, 0.8941]], "relaxed_in": "r²SCAN+U (U = 1.7 eV on Mn)", "starting_structure": "a measured one from the Crystallography Open Database"}, "values": {"magnetic_order": "antiferromagnetic", "kind_of_order_is_decided_in_this_method": false, "net_moment_μB_per_formula_unit": 0.0, "site_moments_μB": {"Mn1": [2.67, -2.67], "Mn2": [2.51, -2.51], "Mn3": [4.1, -4.1], "O1": [0.03, -0.03]}, "list_of_orders": [{"order": "parallel spins", "energy_meV_per_magnetic_atom": 0}, {"order": "spins opposed in all of the Mn2–Mn2 pairs at 2.77 Å, none of the Mn1–Mn2 pairs at 2.86 Å, half of the Mn3–Mn3 pairs at 3.41 Å and none of the Mn1–Mn3 pairs at 4.17 Å", "energy_meV_per_magnetic_atom": 2.5}, {"order": "the ground state's order (spins opposed in none of the Mn2–Mn2 pairs at 2.77 Å, none of the Mn1–Mn2 pairs at 2.86 Å, all of the Mn3–Mn3 pairs at 3.41 Å and none of the Mn1–Mn3 pairs at 4.17 Å)", "energy_meV_per_magnetic_atom": 2.6}, {"order": "spins opposed in none of the Mn2–Mn2 pairs at 2.77 Å, half of the Mn1–Mn2 pairs at 2.86 Å, half of the Mn3–Mn3 pairs at 3.41 Å and all of the Mn1–Mn3 pairs at 4.17 Å", "energy_meV_per_magnetic_atom": 21}]}, "measured": ["The measured magnetic order is antiferromagnetic, in an A-type pattern, at 9 K, by neutron diffraction, on a powder (Ashwin Kishore et al., Physical Chemistry Chemical Physics, 2016).", "The measured ordered moment of its Mn atoms is 3.8 ± 0.2 μB, the largest of three sites, at 9 K, by neutron diffraction, on a powder (Ashwin Kishore et al., Physical Chemistry Chemical Physics, 2016).", "A real order can be non-collinear, or repeat over a longer distance than any of the few arrangements that are calculated.", "An ordered moment that is measured by neutrons includes the orbital part, and in an antiferromagnet is lowered by zero-point fluctuations of the spins, while a calculated one is the spin within a sphere."], "ground_state": {"method": "r²SCAN+U", "program": "dft", "energy_above_hull_meV_per_atom": 0}, "notes_on_the_results": {"notes": ["The lowest orders lie so close that the rougher and the final runs rank them differently, so the kind of order isn't decided.", "By their coarse meshes of k-points, the list's energies can be several meV off.", "Spins are parallel out to 3.24 Å, and opposed in all of the Mn3–Mn3 pairs at 3.40 Å and in all of the Mn2–Mn3 pairs at 3.52 Å. The spins form alternating (102) layers, 1.0 Å apart. The pairs that O bridges at over 140° are Mn–O–Mn at 4.18 Å (163°), all parallel.", "This is the lowest state found from 27 collinear starts. The list's distances and energies, per Mn, are from rougher runs with fewer k-points, on the structure relaxed from parallel spins. With the two compared states relaxed and with the full k-points, this state lies 1.0 meV per Mn below parallel spins. The list leaves out further states, from +7.7 up."]}}